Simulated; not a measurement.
{"formula": "PbTe0.629Se0.371", "space_group": "Fm-3m", "property": "random alloy", "of": {"alloy": "PbTe1-xSex", "x": 0.371}, "method": {"name": "r²SCAN+rVV10 on a special quasirandom cell of 70 atoms, at 0 K and without the entropy of mixing; the gap is HSE06's without spin–orbit coupling, self-consistent on one k-point, plus what a dense mesh adds in the end members, and with degenerate band edges averaged", "program": "The DFT code, and icet 4.0 for the arrangement", "known_error": "In our tests on 56 compounds of Tl, Pb or Bi, HSE06 without spin–orbit coupling missed the measured gap by 0.5 eV on average, and was usually too wide; in 15 alloys, mostly of tetrahedral semiconductors, its bowing was 0.2 eV off on average."}, "notes": ["The distances are means over each shared site's 6 nearest atoms.", "The formation energy is relative to fcc Pb, trigonal Se and trigonal Te.", "Our list of phases has no other structure of this formula, so none was compared."], "values": {"band_gap_eV": 0.94, "band_gap_with_spin_orbit_eV": null, "gap_type": "direct", "valence_top_at": "L", "conduction_bottom_at": "L", "bowing_at_this_x_eV": 0.21, "end_members_gaps_in_this_structure_eV": {"PbTe": 1.15, "PbSe": 0.72}, "mixing_energy_meV_per_atom": 13.7, "interaction_parameter_eV_per_shared_site": 0.117, "formation_energy_eV_per_atom": -0.542, "density_g_per_cm3": 8.17, "volume_Å3_per_atom": 32.2, "volume_above_vegards_law_percent": 0.1, "mean_nearest_neighbour_distances_Å": {"Pb–Te": 3.22, "Pb–Se": 3.11}}, "structure": {"cell": {"a": 6.363}, "sites": [["Pb", "4a", 0, 0, 0], [{"Te": 0.629, "Se": 0.371}, "4b", 0.5, 0.5, 0.5]], "relaxed_in": "r²SCAN+rVV10", "starting_structure": "one between the relaxed PbTe and PbSe, both begun in the structure of PbTe, which is a measured one from the Crystallography Open Database"}, "ground_state": {"method": "r²SCAN+rVV10", "program": "dft", "energy_above_hull_meV_per_atom": 14}, "notes_on_the_results": {"notes": ["The gap with spin–orbit coupling has no value, since the coupling may have inverted r²SCAN+rVV10's bands, whose gap is 0.79 eV without it. Taken as it stands, the coupling's change of −0.70 eV would give 0.24 eV.", "The structure is the supercell's average, in PbTe's symmetry, and the atoms lie up to 0.21 Å from its sites. A learned potential took the relaxation's first steps, and DFT finished it."]}, "run_times": {"this_property": ["r²SCAN+rVV10 single point, 7 runs (2 atoms): from 2 s (9×9×9 k-mesh) to 8 s (8×8×8 k-mesh) on 4 vCPUs, summing to 35 s.", "r²SCAN+rVV10 relaxation, 2 runs (2 atoms): 10 s (5×5×5 k-mesh, 5 steps) and 12 s (7×7×7 k-mesh, 4 steps) on 4 vCPUs (Intel Xeon).", "r²SCAN+rVV10 relaxation (70 atoms, 2×2×2 k-mesh, 6 steps): 13 min on 16 vCPUs (AMD EPYC).", "r²SCAN+rVV10 single point with band energies, 6 runs (2 atoms): from 2 s (5×5×5 k-mesh, bands at 47 k-points) to 8 s (5×5×5 k-mesh, bands at 13 k-points) on 4 vCPUs, summing to 23 s.", "r²SCAN+rVV10 single point with band energies (70 atoms, 1 k-point, bands at 4 k-points): 4.1 min on 16 vCPUs (AMD EPYC).", "r²SCAN+rVV10+SOC single point with band energies, 4 runs (2 atoms): from 11 s (35 k-points, bands at 2 k-points) to 38 s (5×5×5 k-mesh, with a search for the band edges) on 4 vCPUs (Intel Xeon), summing to 76 s.", "r²SCAN+rVV10+SOC single point with band energies (70 atoms, 1 k-point, bands at 1 k-point): 26 min on 16 vCPUs (AMD EPYC).", "The learned potential PET-MAD, first guess at the structure, which DFT may not use (2 atoms): 8 s on 4 vCPUs (Intel Xeon).", "The learned potential PET-MAD, relaxations of the shaken end members, with the choice of their supercell (70 atoms): 19 s on 4 vCPUs (Intel Xeon).", "HSE06 single point with band energies, 4 runs (2 atoms, bands at 2 k-points): from 6 s (6×6×6 k-mesh) to 11 s (35 k-points) on 16 vCPUs (AMD EPYC), summing to 35 s.", "icet and the learned potential PET-MAD, search for a special quasirandom structure, and its relaxation to start DFT from (70 atoms): 25 s on 4 vCPUs (Intel Xeon).", "HSE06 single point with unfolded bands (70 atoms, 1 k-point, bands at 1 k-point): 5.8 min on 32 vCPUs (AMD EPYC).", "Together these used 15 vCPU-hours.", "Of these, the runs added for a random alloy's supercell used 15 vCPU-hours.", "Its runs, timed or not, include those on its pure end members."]}}